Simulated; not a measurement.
{"formula": "SrLaTa2O3N3", "space_group": "P1", "property": "effective masses", "method": {"name": "r²SCAN without spin–orbit coupling or phonons, as the bare bands' conductivity masses, averaged over each edge's carriers at 300 K", "program": "The DFT code and BoltzTraP2 26.3.1", "known_error": "In our tests against HSE06 with spin–orbit coupling, r²SCAN's mean masses were 8% off for the electrons of 12 semiconductors and 13% off for the holes of nine, which were mostly too light."}, "notes": ["A carrier's mass is the harmonic mean over directions.", "The distance to the next band is the least at one k-point, among the states within 0.1 eV of the edge.", "Spin–orbit coupling on its heavy atoms can change the masses markedly.", "Coordinates of k are in the reciprocal axes of the conventional cell.", "The remaining notes are on the crystal's structure and ground state.", "The gap in r²SCAN is typically 20 to 30% too narrow, by our tests."], "structure": {"cell": {"a": 5.646, "b": 5.652, "c": 8.292, "alpha": 89.95, "beta": 89.92, "gamma": 89.09}, "sites": [["Sr", "1a", 0, 0, 0], ["Sr", "1a", 0.5019, 0.5237, 0.4972], ["La", "1a", 0.505, 0.4974, 0.9989], ["La", "1a", 1.0023, 0.0331, 0.5009], ["Ta", "1a", 0.0063, 0.5191, 0.755], ["Ta", "1a", 0.4925, 0, 0.7563], ["Ta", "1a", 0.505, 0.0224, 0.2557], ["Ta", "1a", 0.9945, 0.5061, 0.2555], ["O", "1a", 0.1999, 0.2154, 0.7583], ["O", "1a", 0.214, 0.2238, 0.2126], ["O", "1a", 0.2932, 0.7127, 0.2142], ["O", "1a", 0.7055, 0.2941, 0.7195], ["O", "1a", 0.786, 0.8013, 0.7069], ["O", "1a", 0.7949, 0.8043, 0.2647], ["N", "1a", 0.0307, 0.4905, 0.4858], ["N", "1a", 0.2871, 0.7149, 0.7561], ["N", "1a", 0.4413, 0.0126, 0.4845], ["N", "1a", 0.53, 0.0046, 0.9855], ["N", "1a", 0.7158, 0.2934, 0.2516], ["N", "1a", 0.9438, 0.5239, 0.985]], "relaxed_in": "r²SCAN", "starting_structure": "a calculated one from the Materials Project"}, "values": {"electron_mass_mₑ": 0.62, "electron_masses_by_direction_mₑ": {"at 20° from [110]": 0.35, "at 20° from [1−10]": 0.52, "normal to the ab plane": 10}, "electron_density_of_states_mass_mₑ": 1.2, "effective_density_of_conduction_states_at_300_K_per_cm3": 3.1e+19, "conduction_bottom_at": "Γ", "distance_to_the_next_conduction_band_eV": 0.04, "hole_mass_mₑ": 1.5, "hole_masses_by_direction_mₑ": {"at 8° from [111]": 0.77, "at 10° from [11−1]": 1.6, "along [1−10]": 17}, "hole_density_of_states_mass_mₑ": 3.3, "effective_density_of_valence_states_at_300_K_per_cm3": 1.5e+20, "valence_top_at": "near k = (0.13, −0.12, 0.01)", "distance_to_the_next_valence_band_eV": 0.49}, "ground_state": {"method": "r²SCAN", "program": "dft", "energy_above_hull_meV_per_atom": 44, "magnetic_order": "none"}, "run_times": {"this_property": ["r²SCAN single point with band energies, 5 runs (20 atoms, 36 k-points): from 25 s (bands at 98 k-points) to 49 s (bands at 320 k-points) on 16 vCPUs (AMD EPYC), summing to 3.3 min.", "r²SCAN single point with band energies (20 atoms, 36 k-points, bands at 1 k-point): 26 s on 4 vCPUs (AMD EPYC).", "BoltzTraP2, band interpolation and Boltzmann transport (20 atoms, 4 bands, 628 irreducible k-points): 6 s on 4 vCPUs (Intel Xeon).", "Together these used 55 vCPU-minutes."]}}